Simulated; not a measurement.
{"step": "Ni(CH2CHCH2)2* → Ni(CH2CHCH2)* + CH2CHCH2*", "covered_by": "CH2CHCH2*, 2 in the cell, or 1.7 a nm²", "face": "NiSi(111)", "about": "Part of a network of reactions for the thermal atomic layer deposition of NiSi on itself. The slab was cut from the crystal at rev-vdW-DF2's lattice (a = 5.156, b = 3.364, c = 5.600 Å), and is 8.2 Å thick, with its lowest 57% of atoms held and Ni and Si outermost. In rev-vdW-DF2 it had the lowest surface energy, by only 1 to 3%, of 39 endings of 9 low-index faces that aren't polar, each in its smallest cell, at chemical potentials midway between those of the film's equilibria with its two neighbouring solids. In rev-vdW-DF2's tests of this slab with Cl, CO and an adatom, a finer k-mesh than the energies' moved an energy of adsorption by up to 0.01 eV (0.8%), a wider cell (where the site was the same) by 0.009 eV (0.7%), and more held layers by 0.03 eV (2.3%), where the percentages are of those energies' mean size.", "method": "Plane-wave PAW DFT in our DFT code. rev-vdW-DF2 made the structures and vibrations, from starts that learned potentials proposed, and r²SCAN+rVV10, optB88-vdW and RPBE are single points on those structures. optB88-vdW is close kin to rev-vdW-DF2, so their agreement shows little. RPBE has no dispersion, so it binds large fragments too weakly, to the slab and to each other. A star marks what is adsorbed. Energies are electronic, with no zero-point energy unless they say so. PET-MAD ran with D3 dispersion. The slab is Ni42Si48, with its lowest 51 atoms held, in a cell of 1.16 nm² by 25 Å, with a dipole correction. Its k-mesh is 2×2 shifted for structures and 3×3 shifted for energies, which are extrapolated from a Gaussian smearing of 0.2 eV. Each energy had a search for lower electronic states. rev-vdW-DF2's also tested for a magnet, and the other methods have spin only where it found one. In a bond or a structure the slab's atoms are marked (s) and the layer's (l), and z is from the slab's highest atom under the layer alone. Atoms count as bonded within 1.22 times the sum of their covalent radii plus 0.1 Å, and hollows of different stacking aren't told apart. Wavenumbers are with the slab held still, so by the reduced mass the stretch of a bond to one of its atoms is too low, by up to about half where that atom is much the lighter. The layer is held still too, so the stretch of a heavy atom's bond to one of its light atoms can be several times too low. The layer's copies are spectators, and whatever the equation names is added to them. Every structure has that same count, which stay whole on the slab but are arranged anew, and its energy is taken against the layer alone, as its own search arranged it, which needn't be the lowest way. What is added can squeeze the spectators into the rest of a small cell, which can cost more than on a wide face at this coverage. Only a metal atom that is added, bare or in a complex, may bond to spectators, and not if one of its ligands is their like. Any other bond to one counts as another species, and so as another step. Whether such a layer would form, or last at a process's temperature, isn't tested here. Each reactant and product is at its lowest found, in a cell of its own with the whole layer. But Ni(CH2CHCH2)2* was sought by landing the free molecule, so a lower form may lie behind a barrier. A path may pass through such a form, and the values still count from the given one.", "the_layer_alone_in_rev-vdW-DF2": {"copies_by_their_bonds": {"C to 1 Si (×3)": 2}}, "search": "The learned potential PET-MAD began 32 scans, tried tops in 80 further arrangements of the spectators, and refined the lowest. Another search began from a low pose of Ni(CH2CHCH2)2* that DFT had relaxed. DFT tried only the lowest few paths, and a lower one may exist. Moves between sites, of the spectators too, are taken to be faster than the step.", "known_errors": ["Against 15 barriers of small molecules on Ru, Rh, Ir and NiAl, derived from measurements (three are those of functionals that match molecular beams, one of them RPBE), the mean absolute error was 0.41 eV (46% of the mean size) in rev-vdW-DF2, 0.50 (55%) in r²SCAN+rVV10, 0.35 (39%) in optB88-vdW and 0.16 (18%) in RPBE. On average rev-vdW-DF2 put the 7 from the gas 0.56 eV (77%) too low, the 5 splittings on the surface 0.29 eV (31%) too low and the 3 recombinations 0.28 eV (22%) too high. In rev-vdW-DF2, 29 differences between them of over 0.2 eV (0.87 on average) were 58% off, and 86% had the right sign. So rev-vdW-DF2 missed our pass mark (0.2 eV and 25%, with differences under 50% off and 85% right in sign). RPBE met it. Trends between faces are barely tested. No measured case had a halogen, a precursor or a large ligand, or was on Mo or a silicide.", "In all 26 whole reactions that were checked against tabulated enthalpies (of metal halides, carbonyls and RuO₄), all four methods put the way from the gaseous precursor to the film too far uphill, by a mean 1.6 to 1.9 eV a molecule (47% to 57% of the mean size). Their spread doesn't show this error, and how it's shared among the steps is unknown.", "That check is of clean faces. Among spectators only two values were checked, water's binding among O on Ru and CO's barrier to burning among O on Rh (with 0.44 of a layer, against the measured 0.5), and the mean absolute error was 0.18 eV (20% of the mean size) in rev-vdW-DF2, 0.33 (37%) in r²SCAN+rVV10, 0.18 (21%) in optB88-vdW and 0.27 (30%) in RPBE. These are too few for a pass.", "A lower arrangement may exist. A fragment that is no step's reactant has seldom had such a start.", "Of 161 random states and tops on covered faces, a search twice as long from another seed found one lower by over 0.1 eV for 29 (18%), by 1.12 eV at most, and only a higher one for 25. It found one for 1 of the 2 that had none.", "In 14 random cases with no spin in the narrower cells, VASP's r²SCAN+rVV10 gave the saddles' heights over their two ends within 0.008 eV of this program's on average (1.0% of their mean size), and 0.04 eV at worst."], "outcome": "The top is a saddle that was converged on DFT's forces, with a negative curvature along its mode. DFT relaxations from its two sides gave the structures before and after it. Those could stop at 0.05 eV/Å, so either may be a shelf and no true minimum.", "top_above_the_reactants_eV": {"covered": {"rev-vdW-DF2": 0.15, "r²SCAN+rVV10": 0.21, "optB88-vdW": 0.13, "RPBE": 0.12, "range": "0.09 eV, 59% of their mean size (0.08 eV without RPBE)"}, "clean": {"rev-vdW-DF2": 0.6, "r²SCAN+rVV10": 0.63, "optB88-vdW": 0.67, "RPBE": 0.82}}, "top_above_the_free_molecule_eV": {"covered": {"rev-vdW-DF2": -1.98, "r²SCAN+rVV10": -2.17, "optB88-vdW": -2.03, "RPBE": -0.27, "range": "1.90 eV, 118% of their mean size (0.19 eV without RPBE)", "signs": "agree"}, "clean": {"rev-vdW-DF2": -2.61, "r²SCAN+rVV10": -2.93, "optB88-vdW": -2.58, "RPBE": -0.97}}, "rise_of_the_top_from_the_clean_face_eV": {"rev-vdW-DF2": 0.62, "r²SCAN+rVV10": 0.76, "optB88-vdW": 0.55, "RPBE": 0.69, "range": "0.21 eV, 32% of their mean size (0.21 eV without RPBE)", "signs": "agree"}, "entrance": "PET-MAD pressed the molecule through the layer onto the slab and lifted it off in several ways, and DFT relaxed only the highest point of the lowest one or two, with the height of its centre held and springs that keep its bonds from stretching far, which can raise it. A point whose layer then moved by over 0.8 Å is passed over, so the easiest way in may be lower. It lay 4.8 Å from the slab, and at -0.21 eV against the free molecule in rev-vdW-DF2. So no clear barrier over the gas was seen, but the potential may hide one further in.", "rates": {"about": "By transition-state theory, at kT/h over the highest in free energy of the top and the two sides, with no tunnelling, diffusion or count of equivalent paths. Where two fragments meet, a constant is per site, and is to be multiplied by both coverages. The adsorbate's atoms vibrate harmonically on a rigid slab, with imaginary modes and those under 50 cm⁻¹ raised to that, which understates the entropy of what is loosely bound. They leave out the layer's own vibrations and the entropy of its arrangements. The products apart have no energy here, so no rise to them is counted.", "°C": [200, 300, 400], "forward": {"rev-vdW-DF2_zero_point_change_to_the_top_eV": -0.03, "rev-vdW-DF2_prefactor_over_the_top_at_300_°C_per_s": "9.1e+12", "log10_rate_constant_per_s": {"rev-vdW-DF2": [11.5, 11.8, 12.0], "r²SCAN+rVV10": [11.0, 11.4, 11.6], "optB88-vdW": [11.7, 12.0, 12.2], "RPBE": [11.9, 12.1, 12.3], "range": [0.9, 0.7, 0.7], "range_without_RPBE": [0.7, 0.6, 0.6]}}, "from_the_gas": {"about": "Of an ideal gas that is trapped at every collision, and then either leaves or takes this step, on 15 sites a nm². It assumes a free way to where the path begins, which may be a ready hole in the layer, so the real chance may be orders of magnitude lower.", "collisions_per_site_and_s_at_10_Pa": [6800.0, 6200.0, 5700.0], "log10_chance_per_collision_if_the_way_in_is_free": {"rev-vdW-DF2": [0.0, 0.0, 0.0], "r²SCAN+rVV10": [0.0, 0.0, 0.0], "optB88-vdW": [0.0, 0.0, 0.0], "RPBE": [-3.7, -4.1, -4.3], "range": [3.7, 4.1, 4.3], "range_without_RPBE": [0.0, 0.0, 0.0]}}}, "in_rev-vdW-DF2": {"apart": {"Ni(CH2CHCH2)2*": "Ni to 2 Ni and 3 Si; C to 1 Si (×3)"}, "along_the_path": {"before": {"eV_against_the_top_on_the_structures_mesh": -0.13, "parting_Ni1–C5_Å": 2.23, "bonded": "Ni to 2 Ni and 3 Si; C to 1 Si (×3)"}, "top": {"eV_against_the_top_on_the_structures_mesh": 0.0, "parting_Ni1–C5_Å": 2.78, "bonded": "Ni to 2 Ni and 3 Si; C to 1 Si (×2); C to 1 Ni and 1 Si"}, "after": {"eV_against_the_top_on_the_structures_mesh": -0.71, "parting_Ni1–C5_Å": 3.61, "bonded": "Ni to 3 Ni and 3 Si; C to 1 Si (×2); C to 1 Ni (×2)"}}, "at_the_top": {"bonds_to_the_slab_Å": {"Ni1–Si(s)": [2.25, 2.26, 2.37], "Ni1–Ni(s)": [2.57, 2.68], "C2–Si(s)": [1.98], "C7–Si(s)": [2.12], "C7–Ni(s)": [2.35], "C15–Si(s)": [1.96]}, "own_bonds_Å": {"C2–C5": 1.47, "C5–C7": 1.44, "Ni1–C10": 2.05, "Ni1–C13": 2.17, "C10–C13": 1.4, "C13–C15": 1.5}, "bader_charge_e": -1.77, "bader_charges_e": {"Ni1": -0.13, "C2": -0.55, "C5": -0.07, "C7": -0.43, "C10": -0.13, "C13": -0.09, "C15": -0.58}, "work_function_eV": {"the_layer_alone": 4.2, "with_it": 3.9}, "wavenumbers_cm-1": "152i 119 140 143 157 181 203 209 237 239 315 386 395 413 424 467 529 614 660 705 708 728 873 886 909 913 943 997 1014 1025 1093 1107 1160 1171 1223 1313 1361 1383 1393 1399 1478 2705 2855 2924 2980 3004 3010 3013 3063 3093 3105", "to_the_nearest_spectators_Å": ["H17–H(l) 2.18", "H12–H(l) 2.40"], "structure_Å": "Ni1 0.00 0.00 0.62; C2 0.23 -3.53 1.76; H3 -0.83 -3.65 2.02; H4 0.82 -4.35 2.23; C5 0.79 -2.22 2.10; H6 0.26 -1.56 2.79; C7 2.18 -1.98 1.80; H8 2.81 -2.91 1.74; H9 2.72 -1.26 2.42; C10 -0.42 0.95 2.39; H11 -0.81 0.17 3.05; H12 -1.08 1.81 2.24; C13 0.96 1.12 2.22; H14 1.63 0.41 2.72; C15 1.58 2.41 1.78; H16 0.86 3.23 1.91; H17 2.46 2.62 2.41; Ni(s) 1.30 0.81 -1.44; Si(s) -0.78 1.70 -0.66; Si(s) -1.11 -1.72 -0.32; Ni(s) -2.49 0.07 -0.37; Si(s) 2.16 -0.78 0.06; Si(s) 0.58 -3.87 -0.16; Ni(s) 2.75 -2.99 -0.25; Si(s) 2.26 2.41 -0.05; H(l) 2.84 4.77 2.26; H(l) -3.46 1.73 2.47"}}, "notes": ["Ni(CH2CHCH2)2* is bound differently on the clean face (Ni to 2 Ni and 1 Si; C to 1 Si (×2)), so the two faces' values are of unlike states."], "run_times": ["a search for a fragment's layers with the learned potential PET-MAD (154 atoms): 4,420 s on 16 vCPUs (AMD EPYC).", "anneals by molecular dynamics, and relaxations with a learned potential, and not DFT (106 atoms): 54 s on one shared H100.", "relaxations with a learned potential, and not DFT (106 atoms): 1 s on one shared H100.", "rev-vdW-DF2 relaxation of a slab in our DFT code, 3 runs (106 atoms): 80 to 914 s each on 16 vCPUs (AMD EPYC, Intel Xeon).", "rev-vdW-DF2 single point on a slab in our DFT code, with a search for lower electronic states, 4 runs (106 to 123 atoms): 37 to 421 s each on 16 vCPUs (AMD EPYC).", "a search for a fragment's poses with the learned potential PET-MAD (107 atoms): 1,981 s on 16 vCPUs (AMD EPYC).", "a search for a step's saddles with the learned potential PET-MAD, 3 runs (107 to 123 atoms): 1,611 to 2,399 s each on 16 vCPUs (AMD EPYC).", "a search for a fragment's poses among spectators with the learned potential PET-MAD (123 atoms): 1,167 s on 16 vCPUs (AMD EPYC).", "rev-vdW-DF2 search for a saddle and its ends in our DFT code, with the learned potential PET-MAD choosing the steps, 2 runs (123 atoms): 979 to 2,923 s each on 16 vCPUs (AMD EPYC, Intel Xeon).", "r²SCAN+rVV10 single point on a slab in our DFT code, with a search for lower electronic states, 2 runs (106 to 123 atoms): 148 to 218 s each on 16 vCPUs (AMD EPYC, Intel Xeon).", "optB88-vdW single point on a slab in our DFT code, with a search for lower electronic states, 2 runs (106 to 123 atoms): 56 to 78 s each on 16 vCPUs (AMD EPYC).", "RPBE single point on a slab in our DFT code, with a search for lower electronic states, 2 runs (106 to 123 atoms): 46 to 63 s each on 16 vCPUs (AMD EPYC, Intel Xeon).", "rev-vdW-DF2 force constants of an adsorbate by finite differences in our DFT code, 3 runs (123 atoms): 594 to 823 s each on 16 vCPUs (Intel Xeon)."]}